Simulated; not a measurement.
{"material": "monolayer GaSe on VTe₂", "family": "contacts to monolayer semiconductors", "design": {"channel": "GaSe", "contact": "VTe2", "face": null}, "method": "r²SCAN+rVV10 with PAW at 420 eV and 0.1 eV of Gaussian smearing relaxes one sheet on a slab at least 6.5 Å thick, from a structure that the learned potential PET-MAD has chosen and relaxed. A metal's values are the mean of two thicknesses. The free sheet's band edges are HSE06's, with spin–orbit shifts from r²SCAN in VASP.", "check_against_measurements": {"summary": "Against published spectra of 18 monolayers on clean conductors (such as those of Bruix et al.), hole barriers were 0.20 eV off (root mean square, and 0.64 at worst), and the change from one channel to another 0.13 eV off, while three monolayer transistors' electron barriers (Xing et al. and Liu et al.) were 0.16 to 0.63 eV under the calculated ones. The change from one contact to another is much less sure: in those spectra it was 0.23 eV off, no better than predicting no change (0.20), and in devices, mostly of thicker flakes that were calculated as one sheet, it was 0.34 eV off against 0.42, a gain that rests on one laboratory's series, with only 5 of 14 large calculated changes measured at half their size or more. One more measured contact gave no result, as its relaxation didn't settle. A later comparison, with one spectrum each of MoSSe, WSSe, PtTe₂, phosphorene, arsenene and PbI₂ (such as that of Sakano et al.), was worse: their hole barriers were 0.38 eV off (0.73 for phosphorene), and a change of channel 0.41 eV, against 0.73 for predicting none. Beyond those, only the dichalcogenides of Mo and W, PtSe₂, InSe and GaSe were compared. The other properties, the metallic compounds and most of the other contacts weren't.", "properties": {"electron barrier": {"bar": "missed, with an error of 0.23 eV in a change of contact in spectra, against 0.20 for predicting no change, though it met the bar in devices and, over all the spectra, for a change of channel", "least_change_taken_as_resolved": "0.45 eV"}, "hole barrier": {"bar": "missed, with an error of 0.23 eV in a change of contact in spectra, against 0.20 for predicting no change, though it met the bar in devices and, over all the spectra, for a change of channel", "least_change_taken_as_resolved": "0.45 eV"}}, "failed": {"a barrier's change between two contacts, against spectra": "an error in a change of 0.23 eV, against a bar of 0.40 and 0.20 for predicting no change, though it beat that against devices"}}, "no_result": "The atoms were still rearranging after 15 steps of relaxation.", "run_times": ["starting structure from the learned potential PET-MAD, 2 runs (126 to 178 atoms): 31 to 41 s each on 16 vCPUs (Intel Xeon).", "r²SCAN+rVV10 relaxation in our DFT code, 4 runs (126 to 178 atoms): 1,320 to 6,004 s each on 60 vCPUs (AMD EPYC).", "r²SCAN+rVV10 single point in our DFT code (126 atoms): 323 s on 60 vCPUs (AMD EPYC).", "r²SCAN+rVV10 single points on the whole and its two parts in our DFT code (126 atoms): 307 s on 60 vCPUs (AMD EPYC)."]}